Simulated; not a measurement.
{"formula": "Mg4MnN4", "space_group": "P-1", "property": "effective masses", "method": {"name": "r²SCAN without spin–orbit coupling or phonons, as the bare bands' conductivity masses, averaged over each edge's carriers at 300 K", "program": "The DFT code and BoltzTraP2 26.3.1", "known_error": "We have no test on magnets, whose masses depend strongly on the functional."}, "notes": ["A carrier's mass is the harmonic mean over directions.", "The distance to the next band is the least at one k-point, among the states within 0.1 eV of the edge.", "The moments are held in their order, which a real crystal may have lost at 300 K. Another order, even of nearly the same energy, can halve or double a heavy mass.", "Coordinates of k are in the reciprocal axes of the conventional cell.", "The remaining notes are on the crystal's structure and ground state.", "r²SCAN can choose the wrong magnetic order, or give one to a crystal that really has none."], "caution": "Some of these results are doubtful; see the notes after them.", "values": {"electron_mass_mₑ": 1.8, "electron_masses_by_direction_mₑ": {"at 19° from [1−1−1]": 0.94, "at 23° from [01−1]": 2.0, "at 16° from [110]": 15}, "electron_density_of_states_mass_mₑ": 3.2, "effective_density_of_conduction_states_at_300_K_per_cm3": 1.4e+20, "conduction_bottom_at": "zone-boundary point k = (0.5, 0, 0)", "distance_to_the_next_conduction_band_of_its_spin_eV": 0.23, "hole_mass_mₑ": 1.6, "hole_masses_by_direction_mₑ": {"at 9° from [01−1]": 0.64, "at 17° from [111]": 4.5, "at 15° from the normal to the bc plane": 12}, "hole_density_of_states_mass_mₑ": 4.0, "effective_density_of_valence_states_at_300_K_per_cm3": 2e+20, "valence_top_at": "near k = (0.15, 0.07, 0.04)", "distance_to_the_next_valence_band_of_its_spin_eV": 1.05}, "structure": {"cell": {"a": 5.278, "b": 5.355, "c": 8.112, "alpha": 73.09, "beta": 83.66, "gamma": 69.48}, "sites": [["Mg", "2i", 0.2159, 0.3405, 0.294], ["Mg", "2i", 0.2424, 0.5558, 0.9199], ["Mg", "2i", 0.2402, 0.9784, 0.0847], ["Mg", "2i", 0.2529, 0.752, 0.4947], ["Mn", "2i", 0.233, 0.1047, 0.7287], ["N", "2i", 0.0149, 0.2997, 0.879], ["N", "2i", 0.016, 0.9106, 0.6983], ["N", "2i", 0.3243, 0.327, 0.5333], ["N", "2i", 0.4906, 0.8051, 0.8892]], "relaxed_in": "r²SCAN", "starting_structure": "a calculated one from the Materials Project"}, "ground_state": {"method": "r²SCAN", "program": "dft", "energy_above_hull_meV_per_atom": 126, "magnetic_order": "antiferromagnetic"}, "notes_on_the_results": {"notes": ["HSE06 puts the valence top at Γ, so the holes' masses may differ from these.", "The gap of these bands, 0.40 eV, is well under HSE06's, 1.49, but HSE06 can overstate the gaps of such compounds, so either may be the nearer.", "The real crystal may be a metal, without these band edges.", "The remaining notes are on the crystal's structure and ground state.", "Without a U, the gap in r²SCAN of a compound with moments on an open d shell can be several times too narrow."]}, "run_times": {"this_property": ["r²SCAN single point with band energies, 6 runs (18 atoms, 196 k-points, spin-polarised): from 29 s (bands at 1 k-point) to 91 s (bands at 320 k-points) on 16 vCPUs (AMD EPYC), summing to 6.3 min.", "BoltzTraP2, band interpolation and Boltzmann transport (18 atoms, 6 bands, 645 irreducible k-points): 12 s on 4 vCPUs (AMD EPYC).", "Together these used 1.7 vCPU-hours."]}}